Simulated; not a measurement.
{"title": "Solution and diffusion of H in amorphous W₆₄B₂₀N₁₆", "host": "amorphous W₆₄B₂₀N₁₆", "guest": "H", "method": "Plane-wave PAW DFT in VASP 6.6.1, as means over periodic cells of 100 to 120 atoms that learned potentials quenched. The learned potential PET-MAD-S 1.6 mapped the guest's sites and hops. r²SCAN chose among them, and relaxed the lowest site and the highest saddle. PBEsol and RPBE are single points on those structures, scaled to their own volumes of the host, and may themselves prefer others. The searches, relaxations and vibrations used 400 eV, the k-point (¼, ¼, ¼), Gaussian smearing of 0.15 eV and, for most elements, cheaper PAW files. The final single points used 500 eV, a shifted 2×2×2 mesh and smearing of 0.1 eV, extrapolated to none, with the files H_GW, B_GW, N_GW_new, W_sv. Atoms were moved without spin. r²SCAN's final run was repeated from starting moments for the glass alone, and for another structure if that or a rough test of its own gained over 0.01 eV. The lower counts, and the other methods have no spin. r²SCAN favours moments, so a few μB in a cell needn't mean that the real glass is magnetic. The potential's own forces on the glass alone were subtracted from it, and we added weak springs against the glass's rearrangements, which it puts too low. Sites and tops were ranked by DFT's single points, less the potential's estimate of their further relaxation, and it also chose the steps of DFT's relaxations. The highest saddle was converged on DFT's forces, has a negative curvature along its mode, and was relaxed to both sides. The energies of the other sites and tops are r²SCAN's single points at structures that the potential relaxed, and so are too high, and can lie over the converged saddle. The chain's neighbours and jumps are all the potential's, and its sample of places is spread evenly over the potential's ranking.", "lab_check": "This sort of case hasn't been checked against measurements. For H in metallic glasses, the same calculation mostly gave barriers that were too high, by 30 to 80%, and too low a D.", "known_errors": "Six cells with H, O or F were repeated in r²SCAN in four ways: on a 3×3×3 mesh, at 600 eV with more exact PAW files, relaxed on the final settings, and in a second program (our DFT code). The activation energy of diffusion moved by at most 0.08 eV or 6%, and the solution energy by at most 0.03 eV or 14% for H, and 0.11 eV or 3% for O and F. The search can err by more. A harder map, from another seed, changed neither energy in three cells with H. In six with O or F it left the solution energy alone, and changed the activation energy by −7 to +3%, or once by −13% through a fall of the glass's own. In three with Cl it moved the solution energy by −0.9 to +0.2 eV (up to 70%), and the activation energy by −8 to +39%. Relaxing four more sites in DFT gave a lower total energy in 2 of 12 cells with O or F, by 8 and 24% of the activation energy, perhaps through falls of the glass's own. No other guest had these tests. They came before a further search, with the guest in each host atom's place, which a cell names if it had it. Between the cells of one glass, the activation energy of diffusion has a standard deviation of about 15%. The solution energy's is 0.06 eV for H in alloys and 0.2 eV in nitrides and carbides (of a typical 0.4 eV), 0.2 to 0.3 eV for N, O and F (about 10%), 0.3 to 0.4 eV for B, C and Cl (35 to 50%), and 0.2, 0.45 and 0.7 eV for He, S and Ar (about 20%). Br's is 0.7 eV, as large as its typical value. A smaller difference between two hosts may be chance.", "the_host": {"cells": "3 periodic cells with no surface, chosen from four or five for a low energy and no strong Bragg peak, though so small a cell can be partly ordered or demixed. Learned potentials quenched them from the melt (NEP89, under 1 GPa, at about 10 and 200 K/ps; PET-MAD-S 1.6 at about 400 K/ps), with springs to keep hot anions from pairing. The learned PET-MAD-S 1.6 annealed each briefly and kept whichever of 630 or more local disturbances, swaps of unlike atoms among them, lowered it, and r²SCAN relaxed it to about zero stress, in our DFT code, which also gave its density and modulus. Such a glass can still settle further, and a deposited film can be more porous, less pure or crystalline.", "atoms_in_a_cell": {"B": 22, "N": 18, "W": 70}, "density_g_cm3": 16.06, "rough_bulk_modulus_GPa": 290.0}, "definitions": "The guest is one added, neutral atom in a cell of fixed size. No atom is taken out, so a slow reaction with the film could end lower. Its solution energy is that of the lowest site found, over the glass and one atom's share of H₂ gas, in the same method. The activation energy of permeation is that of the highest saddle on the lowest chain of hops found that repeats without end, in whichever direction is easiest, from the same zero, and can be negative. That of diffusion is the difference of the two. Both are for a dilute guest that has found the lowest site, with no pores, surfaces or other guests, and none of the three includes vibrations. A chain restores the glass once in each period, so any easier way that leaves it changed, as by trading places with its atoms, is missed. Sites at which the potential shows that the glass has had a fall of its own aren't used. Where DFT still finds that the glass's moves at the site or the saddle lower it without the guest, that energy counts from the lower glass. The guest's own damage can hide such a fall, and none is taken out of the total energies of the chain and the other places. Vibrations are the guest's own, harmonic, with the host held, and at the saddle the two highest count. All three can be real there, since the unstable mode also moves the host. A zero-point term is to be added to its energy. D can be off by several orders of magnitude, and by most when cold. It's the chain's mean squared jump times the quantum harmonic rate from the lowest site over the highest saddle, with no tunnelling, no other sites filled and no other saddles. Its mean over the cells is geometric. A partial volume comes from the rise in pressure and the host's rough bulk modulus, and so does the estimated change at a relaxed volume, which isn't included in any value. Neighbours are at most 15% farther than the nearest atom, or 28% once each distance is divided by the sum of the two covalent radii. atoms_near gives the x, y and z from the guest, in Å, of the atoms within 3.4 Å. Charges are Bader's.", "means_over_the_cells": {"solution_energy_eV": {"r²SCAN": -0.07, "PBEsol": -0.22, "RPBE": 0.09}, "activation_energy_of_permeation_eV": {"r²SCAN": 0.9, "PBEsol": 0.68, "RPBE": 0.95}, "activation_energy_of_diffusion_eV": {"r²SCAN": 0.97, "PBEsol": 0.9, "RPBE": 0.87}, "zero-point_terms_eV": {"r²SCAN": {"solution_energy": 0.08, "activation_energy_of_permeation": 0.05, "activation_energy_of_diffusion": -0.03}}, "log10_of_D_in_m²_per_s": {"25 °C": {"r²SCAN": -22.7, "PBEsol": -21.6, "RPBE": -21.0, "spread": 1.7}, "100 °C": {"r²SCAN": -19.4, "PBEsol": -18.6, "RPBE": -18.1, "spread": 1.3}, "400 °C": {"r²SCAN": -13.6, "PBEsol": -13.1, "RPBE": -12.9, "spread": 0.7}}, "log10_of_the_ideal_gas's_pressure_in_bar_that_half_fills_the_lowest_site": {"25 °C": {"r²SCAN": 5.9, "PBEsol": 0.8, "RPBE": 11.0, "spread": 10.2}, "100 °C": {"r²SCAN": 6.0, "PBEsol": 2.0, "RPBE": 10.1, "spread": 8.2}, "400 °C": {"r²SCAN": 6.5, "PBEsol": 4.3, "RPBE": 8.8, "spread": 4.5}}}, "methods_agree_on_the_sign_of": {"solution_energy": false, "activation_energy_of_permeation": true}, "methods'_spread_as_a_%_of_the_activation_energy_of_diffusion": 10, "by_cell": {"cell 1": {"search": "On the potential, 427 starts, 100 shakes of the lower sites and 351 rough paths gave sites at 165 places over 1 Å apart, and 41 saddles. No saddles were found to join 8 of the paths that were refined, which count by their highest points.", "solution_energy_eV": {"r²SCAN": -0.09, "PBEsol": -0.22, "RPBE": 0.07}, "activation_energy_of_permeation_eV": {"r²SCAN": 1.05, "PBEsol": 0.92, "RPBE": 1.1}, "activation_energy_of_diffusion_eV": {"r²SCAN": 1.14, "PBEsol": 1.14, "RPBE": 1.03}, "r²SCAN": {"lowest_site": {"neighbours_Å": "W 1.83, W 1.85, W 1.89", "charge_e": -0.44, "cell's_moment_μB": {"with_the_guest": 0.0, "glass_alone": 0.0}, "wavenumbers_per_cm": "1086, 1308, 1574", "partial_volume_Å³": 2.8, "estimated_change_at_a_relaxed_volume_eV": -0.03, "host's_largest_move_Å": "B 0.14", "without_the_guest": "the glass relaxes back", "atoms_near": "W 0.29 0.51 -1.74; W -0.40 1.43 1.09; W 1.69 -0.68 0.51; N -0.61 -1.39 -1.78; N -2.17 0.54 0.69; B 0.01 -2.04 1.44; W 0.55 -2.73 -0.75; N -1.54 1.07 -2.53; W -2.14 -0.64 2.36; W 0.70 -0.54 3.16; B -1.67 2.84 -0.24; N 0.82 1.58 2.84; W -1.92 -2.72 0.58"}, "highest_saddle": {"neighbours_Å": "W 1.74, W 1.79, W 1.86", "charge_e": -0.5, "cell's_moment_μB": {"with_the_guest": 0.0, "glass_alone": 0.0}, "wavenumbers_per_cm": "596i, 1398, 2134", "partial_volume_Å³": 4.6, "estimated_change_at_a_relaxed_volume_eV": -0.05, "host's_largest_move_Å": "W 0.38", "without_the_guest": "the glass relaxes back", "atoms_near": "W -0.34 0.81 1.51; W 1.26 0.27 -1.25; W -0.67 -1.72 0.24; N -0.04 -1.32 -1.75; W -2.29 0.90 -0.50; N -0.95 2.50 0.22; N 2.76 -0.29 -0.08; N 1.28 -2.59 0.50; N 1.31 1.64 2.19; N 1.88 2.23 -0.94; W -0.04 2.52 -1.76; W 1.52 -1.63 2.21; W -1.06 0.12 -2.96; N -2.35 -1.68 1.52"}, "total_energies_over_the_lowest_site's_on_the_searches'_settings_eV": {"an_even_sample_of_the_places": [["1 N, 2 W", 0.43], ["1 N, 3 W", 0.76], ["1 B, 2 W", 0.8], ["4 W", 0.9], ["4 W", 0.98], ["1 N, 4 W", 1.1], ["1 B, 3 W", 1.22], ["4 W", 1.22], ["1 B, 3 W", 1.22], ["1 B, 3 W", 1.71]], "one_period_of_the_chain": [{"from": "4 W", "site_eV": 0.85, "jump_Å": 1.8, "through": "3 W", "converged_saddle_eV": 1.16}, {"from": "4 W", "site_eV": 0.64, "jump_Å": 0.6, "through": "4 W", "top_eV": 0.69}, {"from": "3 W", "site_eV": 0.65, "jump_Å": 2.0, "through": "1 N, 2 W", "top_eV": 0.94}, {"from": "1 B, 2 W", "site_eV": 0.86, "jump_Å": 1.4, "through": "1 B, 4 W", "top_eV": 1.11}, {"from": "1 B, 3 W", "site_eV": 0.63, "jump_Å": 1.4, "through": "1 B, 2 W", "top_eV": 0.71}, {"from": "3 W", "site_eV": 0.04, "jump_Å": 1.6, "through": "3 W", "top_eV": 0.54}, {"from": "4 W", "site_eV": 0.49, "jump_Å": 0.9, "through": "5 W", "top_eV": 0.6}, {"from": "4 W", "site_eV": 0.57, "jump_Å": 1.8, "through": "3 W", "top_eV": 1.02}, {"from": "4 W", "site_eV": 0.93, "jump_Å": 0.7, "through": "5 W", "top_eV": 0.97}, {"from": "4 W", "site_eV": 0.94, "jump_Å": 1.4, "through": "3 W", "top_eV": 1.01}, {"from": "4 W", "site_eV": 0.89, "jump_Å": 0.9, "through": "4 W", "top_eV": 0.97}, {"from": "4 W", "site_eV": 0.91, "jump_Å": 1.3, "through": "3 W", "top_eV": 1.02}, {"from": "4 W", "site_eV": 0.75, "jump_Å": 1.1, "through": "3 W", "top_eV": 0.86}, {"from": "4 W", "site_eV": 0.65, "jump_Å": 1.1, "through": "4 W", "top_eV": 0.63}, {"from": "4 W", "site_eV": 0.26, "jump_Å": 0.6, "through": "4 W", "top_eV": 0.27}, {"from": "3 W", "site_eV": 0.23, "jump_Å": 1.6, "through": "1 N, 2 W", "top_eV": 0.87}, {"from": "1 N, 3 W", "site_eV": 0.76, "jump_Å": 1.2, "through": "3 W", "top_eV": 0.82}]}}}, "cell 2": {"search": "On the potential, 429 starts, 100 shakes of the lower sites and 288 rough paths gave sites at 165 places over 1 Å apart, and 42 saddles. No saddles were found to join 1 of the paths that were refined, which count by their highest points.", "solution_energy_eV": {"r²SCAN": -0.02, "PBEsol": -0.18, "RPBE": 0.15}, "activation_energy_of_permeation_eV": {"r²SCAN": 0.84, "PBEsol": 0.6, "RPBE": 0.91}, "activation_energy_of_diffusion_eV": {"r²SCAN": 0.86, "PBEsol": 0.77, "RPBE": 0.76}, "r²SCAN": {"lowest_site": {"neighbours_Å": "W 1.85, W 1.88", "charge_e": -0.4, "cell's_moment_μB": {"with_the_guest": 0.0, "glass_alone": 0.0}, "wavenumbers_per_cm": "613, 1152, 1468", "partial_volume_Å³": 1.1, "estimated_change_at_a_relaxed_volume_eV": -0.01, "host's_largest_move_Å": "B 0.16", "without_the_guest": "the glass relaxes back", "atoms_near": "W 0.78 1.48 -0.77; W -1.87 0.23 0.04; B -1.31 -1.83 -0.24; N -1.23 0.30 2.05; N -1.10 1.39 -1.64; N 1.05 -2.08 1.05; W 2.08 -1.41 -0.66; W 0.76 0.72 2.46; W -0.73 -1.70 1.94; N 1.17 -0.80 -2.39; N 2.77 0.67 -0.86"}, "highest_saddle": {"neighbours_Å": "W 1.79, W 1.81, W 1.83", "charge_e": -0.52, "cell's_moment_μB": {"with_the_guest": 0.0, "glass_alone": 0.0}, "wavenumbers_per_cm": "803i, 1619, 1874", "partial_volume_Å³": 2.7, "estimated_change_at_a_relaxed_volume_eV": -0.03, "host's_largest_move_Å": "W 0.19", "without_the_guest": "the glass relaxes back", "atoms_near": "W 1.42 -0.40 1.00; W -1.06 0.98 1.09; W 0.28 -0.71 -1.66; W -0.75 -2.19 0.28; B -2.10 -0.83 -0.92; W 0.75 2.11 -1.02; N 0.80 1.07 2.20; N -0.49 1.17 -2.31; W -2.25 1.71 -1.25; W 2.91 0.61 -1.14"}, "total_energies_over_the_lowest_site's_on_the_searches'_settings_eV": {"an_even_sample_of_the_places": [["3 W", 0.64], ["1 B, 3 W", 0.41], ["1 B, 4 W", 0.71], ["4 W", 0.73], ["4 W", 0.87], ["1 B, 4 W", 0.93], ["1 B, 2 W", 1.17], ["1 N, 2 W", 1.14], ["4 W", 1.67], ["1 B, 3 W", 1.64]], "one_period_of_the_chain": [{"from": "4 W", "site_eV": 0.67, "jump_Å": 1.4, "through": "3 W", "converged_saddle_eV": 0.9}, {"from": "4 W", "site_eV": 0.59, "jump_Å": 0.8, "through": "5 W", "top_eV": 0.75}, {"from": "4 W", "site_eV": 0.74, "jump_Å": 1.0, "through": "3 W", "top_eV": 0.89}, {"from": "4 W", "site_eV": 0.73, "jump_Å": 1.3, "through": "3 W", "top_eV": 0.88}, {"from": "4 W", "site_eV": 0.69, "jump_Å": 1.1, "through": "4 W", "top_eV": 0.84}, {"from": "4 W", "site_eV": 0.6, "jump_Å": 1.1, "through": "3 W", "top_eV": 0.74}, {"from": "3 W", "site_eV": 0.77, "jump_Å": 0.6, "through": "1 B, 4 W", "top_eV": 0.76}, {"from": "3 W", "site_eV": 0.7, "jump_Å": 1.1, "through": "3 W", "top_eV": 0.79}, {"from": "3 W", "site_eV": 0.49, "jump_Å": 0.8, "through": "3 W", "top_eV": 0.52}, {"from": "4 W", "site_eV": 0.52, "jump_Å": 0.8, "saddle": "none on the potential"}, {"from": "4 W", "site_eV": 0.62, "jump_Å": 1.8, "through": "3 W", "top_eV": 0.95}, {"from": "4 W", "site_eV": 0.44, "jump_Å": 1.7, "through": "1 B, 3 W", "top_eV": 0.8}, {"from": "1 B, 2 W", "site_eV": 0.82, "jump_Å": 1.9, "through": "1 B, 3 W", "top_eV": 0.86}, {"from": "3 W", "site_eV": 0.28, "jump_Å": 1.8, "through": "3 W", "top_eV": 0.71}, {"from": "1 B, 3 W", "site_eV": 0.41, "jump_Å": 1.7, "through": "1 B, 1 W", "top_eV": 0.53}, {"from": "1 B, 1 W", "site_eV": 0.11, "jump_Å": 2.3, "through": "1 B, 3 W", "top_eV": 0.63}, {"from": "4 W", "site_eV": 0.14, "jump_Å": 1.2, "through": "3 W", "top_eV": 0.51}, {"from": "3 W", "site_eV": 0.43, "jump_Å": 1.4, "through": "3 W", "top_eV": 0.53}, {"from": "4 W", "site_eV": 0.42, "jump_Å": 1.9, "through": "3 W", "top_eV": 0.83}, {"from": "4 W", "site_eV": 0.52, "jump_Å": 1.2, "saddle": "none on the potential"}, {"from": "3 W", "site_eV": 0.78, "jump_Å": 1.3, "through": "1 N, 4 W", "top_eV": 0.7}, {"from": "1 N, 3 W", "site_eV": 0.39, "jump_Å": 1.0, "saddle": "none on the potential"}]}}}, "cell 3": {"search": "On the potential, 427 starts, 100 shakes of the lower sites and 496 rough paths gave sites at 154 places over 1 Å apart, and 99 saddles. No saddles were found to join 11 of the paths that were refined, which count by their highest points.", "solution_energy_eV": {"r²SCAN": -0.09, "PBEsol": -0.25, "RPBE": 0.04}, "activation_energy_of_permeation_eV": {"r²SCAN": 0.8, "PBEsol": 0.54, "RPBE": 0.85}, "activation_energy_of_diffusion_eV": {"r²SCAN": 0.89, "PBEsol": 0.79, "RPBE": 0.81}, "r²SCAN": {"lowest_site": {"neighbours_Å": "W 1.87, W 1.95, W 1.95", "charge_e": -0.45, "cell's_moment_μB": {"with_the_guest": 0.0, "glass_alone": 0.0}, "wavenumbers_per_cm": "1034, 1103, 1279", "partial_volume_Å³": 2.2, "estimated_change_at_a_relaxed_volume_eV": -0.02, "host's_largest_move_Å": "W 0.37", "without_the_guest": "the glass relaxes back", "atoms_near": "W -1.01 -1.32 0.86; W 0.20 -0.85 -1.74; W -1.41 1.33 -0.19; W 2.50 -0.21 -0.05; N -1.18 0.65 -2.13; N 1.77 0.23 1.84; N -1.60 -1.79 -1.13; W 1.08 2.17 -1.18; B 0.31 2.52 0.96; W 0.14 1.04 2.74; W 1.43 -2.79 -0.02; W 1.14 -1.65 2.50"}, "highest_saddle": {"neighbours_Å": "W 1.86, B 1.93, W 1.94, W 2.22, W 2.35", "charge_e": -0.39, "cell's_moment_μB": {"with_the_guest": 0.0, "glass_alone": 0.0}, "wavenumbers_per_cm": "719i, 858, 1328", "partial_volume_Å³": 2.8, "estimated_change_at_a_relaxed_volume_eV": -0.03, "host's_largest_move_Å": "B 0.61", "without_the_guest": "the glass relaxes back", "atoms_near": "W 0.84 1.49 -0.75; B 0.63 -1.79 -0.32; W -1.88 0.38 0.28; W 1.80 -0.62 1.15; W -0.06 1.05 2.10; W -0.35 -0.13 -2.46; B -0.85 2.50 0.52; W -0.74 -1.91 1.79; N -2.39 -1.63 0.56; N 0.68 -0.80 2.85; W 2.44 -0.97 -1.70; B 0.81 2.92 1.05; W -2.11 -2.10 -1.40"}, "total_energies_over_the_lowest_site's_on_the_searches'_settings_eV": {"an_even_sample_of_the_places": [["4 W", 0.31], ["4 W", 0.63], ["4 W", 0.56], ["4 W", 0.61], ["4 W", 0.73], ["4 W", 0.93], ["1 B, 4 W", 1.09], ["4 W", 1.2], ["1 B, 3 W", 1.15], ["1 B, 3 W", 1.55]], "one_period_of_the_chain": [{"from": "4 W", "site_eV": 0.84, "jump_Å": 1.3, "through": "1 B, 3 W", "converged_saddle_eV": 0.89}, {"from": "1 B, 3 W", "site_eV": 0.68, "jump_Å": 0.9, "through": "1 B, 2 W", "top_eV": 0.78}, {"from": "1 B, 3 W", "site_eV": 0.66, "jump_Å": 2.0, "through": "3 W", "top_eV": 0.76}, {"from": "3 W", "site_eV": 0.59, "jump_Å": 0.1, "through": "3 W", "top_eV": 0.45}, {"from": "3 W", "site_eV": 0.44, "jump_Å": 2.7, "through": "4 W", "rough_path's_top_eV": 0.82}, {"from": "4 W", "site_eV": 0.31, "jump_Å": 0.9, "through": "5 W", "top_eV": 0.29}, {"from": "4 W", "site_eV": 0.15, "jump_Å": 0.9, "through": "3 W", "top_eV": 0.34}, {"from": "3 W", "site_eV": 0.35, "jump_Å": 1.0, "through": "4 W", "top_eV": 0.53}, {"from": "4 W", "site_eV": 0.51, "jump_Å": 1.7, "through": "3 W", "top_eV": 0.62}, {"from": "1 N, 3 W", "site_eV": 0.33, "jump_Å": 2.9, "through": "1 N, 2 W", "top_eV": 0.75}, {"from": "5 W", "site_eV": 0.29, "jump_Å": 1.7, "through": "3 W", "top_eV": 0.73}, {"from": "4 W", "site_eV": 0.39, "jump_Å": 3.0, "through": "1 B, 3 W", "top_eV": 0.94}, {"from": "3 W", "site_eV": 0.36, "jump_Å": 1.9, "saddle": "none on the potential"}, {"from": "1 B, 3 W", "site_eV": 0.98, "jump_Å": 1.1, "saddle": "none on the potential"}]}}}}, "run_times": ["r²SCAN relaxation of the glass alone, in VASP, 3 runs (110 atoms): 374 to 596 s each on 16 vCPUs (AMD EPYC, Intel Xeon).", "a map of the guest's sites and hops on the learned potential PET-MAD-S 1.6, 3 runs (111 atoms): 2,548 to 4,836 s each on 32 vCPUs (AMD EPYC, Intel Xeon).", "r²SCAN single points, relaxations and vibrations at the guest's sites, in VASP, 3 runs (111 atoms): 1,401 to 1,960 s each on 32 vCPUs (AMD EPYC).", "final r²SCAN single point without spin, in VASP, 9 runs (110 to 111 atoms): 676 to 1,613 s each on 32 vCPUs (AMD EPYC, Intel Xeon).", "final r²SCAN single point with spin, in VASP, 3 runs (110 atoms): 1,458 to 3,373 s each on 32 vCPUs (AMD EPYC, Intel Xeon).", "r²SCAN single points with and without spin, in VASP, 6 runs (111 atoms): 387 to 672 s each on 16 vCPUs (AMD EPYC, Intel Xeon).", "final PBEsol single point without spin, in VASP, 9 runs (110 to 111 atoms): 396 to 695 s each on 32 vCPUs (AMD EPYC, Intel Xeon).", "final RPBE single point without spin, in VASP, 9 runs (110 to 111 atoms): 526 to 1,180 s each on 32 vCPUs (AMD EPYC, Intel Xeon).", "r²SCAN relaxation of the glass with its guest taken out, in VASP, 6 runs (110 atoms): 382 to 1,072 s each on 16 vCPUs (AMD EPYC, Intel Xeon).", "r²SCAN single points, saddles and vibrations along the guest's chains of hops, in VASP, 3 runs (111 atoms): 3,074 to 4,397 s each on 32 vCPUs (Intel Xeon).", "r²SCAN single points of the guest's gas or crystal, in VASP (2 atoms): 302 s on 16 vCPUs (AMD EPYC).", "PBEsol single points of the guest's gas or crystal, in VASP (2 atoms): 202 s on 16 vCPUs (AMD EPYC).", "RPBE single points of the guest's gas or crystal, in VASP (2 atoms): 217 s on 16 vCPUs (AMD EPYC)."]}